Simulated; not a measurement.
{"formula": "Sc3Hf2Zr3", "space_group": "Immm", "property": "Bader charges", "method": {"name": "r²SCAN, with Bader's analysis of the density", "program": "our DFT code", "known_error": "In our tests on over 100 crystals, our DFT code's and VASP's mean charges of an element differed by 0.01 e in the median, and by about 0.3 e at most, in perchlorates, where our DFT code's match a calculation with all the electrons."}, "notes": ["Sites are numbered by element in the order of the structure's list, and are given only where an element's atoms differ by 0.05 e or more.", "A Bader charge is not an oxidation state: in a salt it's usually smaller, and in an alloy it also counts how the atoms share the space.", "Our own script averages the atoms' charges, and gives any maximum of the density on a bond between two like atoms of a non-metal or metalloid to those atoms.", "Electrons between the atoms, as in an electride, count as an atom's unless the density has a maximum there.", "The values leave out spin–orbit coupling."], "structure": {"cell": {"a": 4.513, "b": 4.551, "c": 18.173}, "sites": [["Sc", "2a", 0, 0, 0], ["Sc", "4j", 0.5, 0, 0.1266], ["Hf", "4i", 0, 0, 0.2495], ["Zr", "2c", 0.5, 0.5, 0], ["Zr", "4j", 0.5, 0, 0.3711]], "relaxed_in": "r²SCAN", "starting_structure": "a calculated one from the Alexandria database"}, "values": {"mean_charges_e": {"Sc": 1.12, "Hf": -0.62, "Zr": -0.7}, "charges_of_unlike_sites_e": {"Sc1": 1.05, "Sc2": 1.15, "Zr1": -1.18, "Zr2": -0.46}, "mean_basin_volumes_Å3": {"Sc": 14.2, "Hf": 27.8, "Zr": 29.5}}, "ground_state": {"method": "r²SCAN", "program": "our DFT code", "energy_above_hull_meV_per_atom": 89, "magnetic_order": "none"}, "run_times": {"this_property": ["Our DFT code, r²SCAN single point with Bader charges (8 atoms, 512 k-points): 54 s on 4 vCPUs (Intel Xeon)."]}}